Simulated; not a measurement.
{"step": "CH3N(CH3)CH2CH* → CH3N(CH3)CHCH* + H*", "face": "NiAl(100)", "about": "Part of a network of reactions for the thermal atomic layer deposition of NiAl on itself. The slab was cut from the crystal at rev-vdW-DF2's lattice (a = 2.881 Å), and is 8.6 Å thick, with its lowest 57% of atoms held and Al outermost. In rev-vdW-DF2 its surface energy is 26% above that of the lowest face that was tried, (110), at chemical potentials midway between those of the film's equilibria with its two neighbouring solids. In rev-vdW-DF2's tests of this slab with Cl, CO and an adatom, a finer k-mesh than the energies' moved an energy of adsorption by up to 0.02 eV (1.4%), a wider cell (where the site was the same) by 0.007 eV (0.4%), and more held layers by 0.03 eV (1.9%), where the percentages are of those energies' mean size.", "method": "Plane-wave PAW DFT in our DFT code. rev-vdW-DF2 made the structures and vibrations, from starts that learned potentials proposed, and r²SCAN+rVV10, optB88-vdW and RPBE are single points on those structures. optB88-vdW is close kin to rev-vdW-DF2, so their agreement shows little, and RPBE has no dispersion, so it binds large fragments too weakly. A star marks what is adsorbed. Each fragment is alone in its cell on a clean face, where a film that grows is crowded and rough. Energies are electronic, with no zero-point energy unless they say so. The slab is Al48Ni36, with its lowest 48 atoms held, in a cell of 1.00 nm² by 27.5 Å, with a dipole correction. Its k-mesh is 2×2 shifted for structures and 3×3 shifted for energies, which are extrapolated from a Gaussian smearing of 0.2 eV. Each energy had a search for lower electronic states. rev-vdW-DF2's also tested for a magnet, and the other methods have spin only where it found one. Wavenumbers are with the slab held still, so by the reduced mass the stretch of a bond to one of its atoms is too low, by up to about half where that atom is much the lighter. Reactants and products are each at their lowest found, and apart, from runs that aren't among those timed here. Atoms count as bonded within 1.22 times the sum of their covalent radii plus 0.1 Å, and hollows of different stacking aren't told apart.", "search": "The learned potential PET-MAD began 18 scans and 40 guesses with the bonds half made, and refined the lowest, which it also tried at 24 other places. Another learned potential climbed from 32 copies of the lowest tops. DFT tried 1 of the lowest paths, and a lower one may exist. Moves between sites and conformers are taken to be faster than the step. One calculator jumped between all these structures, which is the likely cause of any warning on its trajectory's energy.", "known_errors": ["Against 15 barriers of small molecules on Ru, Rh, Ir and NiAl, derived from measurements (three are those of functionals that match molecular beams, one of them RPBE), the mean absolute error was 0.41 eV (46% of the mean size) in rev-vdW-DF2, 0.50 (55%) in r²SCAN+rVV10, 0.35 (39%) in optB88-vdW and 0.16 (18%) in RPBE. On average rev-vdW-DF2 put the 7 from the gas 0.56 eV (77%) too low, the 5 splittings on the surface 0.29 eV (31%) too low and the 3 recombinations 0.28 eV (22%) too high. In rev-vdW-DF2, 29 differences between them of over 0.2 eV (0.87 on average) were 58% off, and 86% had the right sign. So rev-vdW-DF2 missed our pass mark (0.2 eV and 25%, with differences under 50% off and 85% right in sign). RPBE met it. Trends between faces are barely tested. No measured case had a halogen, a precursor or a large ligand, or was on Mo or a silicide.", "A random 162 steps were searched again on PET-MAD alone, about three times as hard and from another seed. In rev-vdW-DF2 its top was over 0.1 eV lower (about 14% of a typical barrier) in 24, and that much higher in 11. Only 10 of the lower ones were converged saddles that lead to the products, and those were at most 0.5 eV lower.", "As a test of the program alone, VASP made r²SCAN+rVV10 single points on the same structures for 1099 steps of smaller fragments without spin. Its barriers differed from our DFT code's by a mean 0.004 eV (0.6% of their mean size), and by at most 0.03."], "outcome": "The top is a saddle that was converged on DFT's forces, with a negative curvature along its mode. DFT relaxations from its two sides gave the structures before and after it. Those could stop at 0.05 eV/Å, so either may be a shelf and no true minimum.", "top_above_the_reactants_eV": {"rev-vdW-DF2": 0.88, "r²SCAN+rVV10": 0.91, "optB88-vdW": 0.88, "RPBE": 0.96, "range": "0.08 eV, 9% of their mean size (0.03 eV without RPBE)"}, "reaction_energy_eV": {"rev-vdW-DF2": -0.37, "r²SCAN+rVV10": -0.38, "optB88-vdW": -0.42, "RPBE": -0.29, "range": "0.13 eV, 36% of their mean size (0.05 eV without RPBE)", "signs": "agree"}, "rates": {"about": "By transition-state theory, at kT/h over the highest in free energy of the top and the two sides, with no tunnelling, diffusion or count of equivalent paths. Where two fragments meet, a constant is per site, and is to be multiplied by both coverages. The adsorbate's atoms vibrate harmonically on a rigid slab, with imaginary modes and those under 50 cm⁻¹ raised to that, which understates the entropy of what is loosely bound.", "°C": [200, 300, 400], "forward": {"rev-vdW-DF2_zero_point_change_to_the_top_eV": -0.17, "rev-vdW-DF2_prefactor_over_the_top_at_300_°C_per_s": "1.1e+13", "log10_rate_constant_per_s": {"rev-vdW-DF2": [5.4, 6.8, 7.8], "r²SCAN+rVV10": [5.1, 6.5, 7.6], "optB88-vdW": [5.3, 6.8, 7.8], "RPBE": [4.5, 6.1, 7.2], "range": [0.9, 0.7, 0.6], "range_without_RPBE": [0.3, 0.3, 0.2]}}, "backward": {"rev-vdW-DF2_zero_point_change_to_the_top_eV": -0.01, "rev-vdW-DF2_prefactor_over_the_top_at_300_°C_per_s": "1.2e+13", "log10_rate_constant_per_s": {"rev-vdW-DF2": [-0.2, 2.2, 3.8], "r²SCAN+rVV10": [-0.6, 1.8, 3.5], "optB88-vdW": [-0.8, 1.7, 3.4], "RPBE": [-0.2, 2.2, 3.8], "range": [0.6, 0.5, 0.4], "range_without_RPBE": [0.6, 0.5, 0.4]}}}, "in_rev-vdW-DF2": {"apart": {"CH3N(CH3)CH2CH*": "C to 2 Al; N to 1 Al", "CH3N(CH3)CHCH*": "C to 2 Al; C to 1 Al; N to 1 Al", "H*": "H to 1 Al"}, "along_the_path": {"before": {"eV_against_the_top_on_the_structures_mesh": -0.88, "parting_C3–H4_Å": 1.12, "bonded": "C to 2 Al; N to 1 Al"}, "top": {"eV_against_the_top_on_the_structures_mesh": 0.0, "parting_C3–H4_Å": 1.83, "bonded": "C to 2 Al; H to 1 Al; N to 1 Al"}, "after": {"eV_against_the_top_on_the_structures_mesh": -0.31, "parting_C3–H4_Å": 3.08, "bonded": "C to 1 Al; H to 1 Al; N to 1 Al"}}, "at_the_top": {"bonds_to_the_slab_Å": {"C1–Al(s)": [2.02, 2.27], "H4–Al(s)": [1.67], "N6–Al(s)": [2.16]}, "own_bonds_Å": {"C1–C3": 1.39, "C3–N6": 1.48, "N6–C7": 1.49, "N6–C11": 1.5}, "bader_charge_e": -1.76, "bader_charges_e": {"C1": -0.98, "C3": 0.22, "N6": -1.12, "C7": 0.27, "C11": 0.26}, "work_function_eV": {"clean": 4.22, "with_it": 3.3}, "largest_move_of_a_slab_atom_Å": 0.15, "wavenumbers_cm-1": "515i 101 113 194 197 224 254 289 338 384 447 473 493 599 707 771 823 847 906 979 1075 1085 1119 1165 1196 1246 1337 1373 1406 1410 1423 1434 1446 1506 2914 2920 2946 2988 3003 3006 3037 3043", "structure_Å": "C1 0.00 0.00 1.66; H2 0.94 -0.12 2.23; C3 -0.95 0.76 2.34; H4 -1.14 2.43 1.60; H5 -0.73 1.27 3.29; N6 -2.39 0.50 2.17; C7 -3.20 1.52 2.89; H8 -2.92 1.53 3.95; H9 -3.03 2.51 2.45; H10 -4.27 1.25 2.80; C11 -2.69 -0.82 2.83; H12 -3.76 -1.05 2.69; H13 -2.09 -1.61 2.37; H14 -2.46 -0.75 3.90; Al(s) 1.03 1.13 -0.01; Al(s) -0.41 -1.14 0.05; Al(s) -1.31 2.87 0.00; Al(s) -2.85 0.45 0.06"}}, "run_times": ["a search for a fragment's poses with the learned potential PET-MAD (98 atoms): 1,172 s on 16 vCPUs (Intel Xeon).", "a search for a step's saddles with the learned potential PET-MAD (98 atoms): 639 s on 16 vCPUs (Intel Xeon).", "rev-vdW-DF2 search for a saddle and its ends in our DFT code, with the learned potential PET-MAD choosing the steps (98 atoms): 383 s on 16 vCPUs (AMD EPYC).", "rev-vdW-DF2 relaxation of a slab in our DFT code (84 atoms): 53 s on 16 vCPUs (Intel Xeon).", "rev-vdW-DF2 single point on a slab in our DFT code, with a search for lower electronic states, 3 runs (84 to 98 atoms): 37 to 576 s each on 16 vCPUs (AMD EPYC, Intel Xeon).", "r²SCAN+rVV10 single point on a slab in our DFT code, with a search for lower electronic states, 2 runs (84 to 98 atoms): 130 to 233 s each on 16 vCPUs (AMD EPYC, Intel Xeon).", "optB88-vdW single point on a slab in our DFT code, with a search for lower electronic states, 2 runs (84 to 98 atoms): 63 to 73 s each on 16 vCPUs (Intel Xeon).", "RPBE single point on a slab in our DFT code, with a search for lower electronic states, 2 runs (84 to 98 atoms): 44 to 140 s each on 16 vCPUs (Intel Xeon).", "searches for saddles and their ends with a learned potential, and not DFT (98 atoms): 7 s on one shared H100.", "rev-vdW-DF2 force constants of an adsorbate by finite differences in our DFT code, 3 runs (98 atoms): 293 to 1,145 s each on 16 vCPUs (AMD EPYC, Intel Xeon)."]}